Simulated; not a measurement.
{"step": "Ru(hfac)2(CO)2* → Ru(CF3C(O)CC(CF3)O)(hfac)(CO)2* + H*", "covered_by": "hfac*, 1 in the cell, or 0.6 a nm²", "abbreviations": {"hfac": "hexafluoroacetylacetonate, C5HO2F6"}, "face": "Ru(0001)", "about": "Part of a network of reactions for the thermal atomic layer deposition of Ru on itself. The slab was cut from the crystal at rev-vdW-DF2's lattice (a = 2.711, c = 4.276 Å), and is 6.4 Å thick, with its lowest 50% of atoms held. In rev-vdW-DF2's tests of this slab with Cl, CO and an adatom, a finer k-mesh than the energies' moved an energy of adsorption by up to 0.01 eV (0.5%), a wider cell (where the site was the same) by 0.01 eV (0.6%), and more held layers by 0.07 eV (3.3%), where the percentages are of those energies' mean size.", "method": "Plane-wave PAW DFT in our DFT code. rev-vdW-DF2 made the structures and vibrations, from starts that learned potentials proposed, and r²SCAN+rVV10, optB88-vdW and RPBE are single points on those structures. optB88-vdW is close kin to rev-vdW-DF2, so their agreement shows little. RPBE has no dispersion, so it binds large fragments too weakly, to the slab and to each other. A star marks what is adsorbed. Energies are electronic, with no zero-point energy unless they say so. PET-MAD ran with D3 dispersion. The slab is Ru100, with its lowest 50 atoms held, in a cell of 1.59 nm² by 27.5 Å, with a dipole correction. Its k-mesh is 2×2 shifted for structures and 3×3 shifted for energies, which are extrapolated from a Gaussian smearing of 0.2 eV. Each energy had a search for lower electronic states. rev-vdW-DF2's also tested for a magnet, and the other methods have spin only where it found one. In a bond or a structure the slab's atoms are marked (s) and the layer's (l), and z is from the slab's highest atom under the layer alone. Atoms count as bonded within 1.22 times the sum of their covalent radii plus 0.1 Å, and hollows of different stacking aren't told apart. Wavenumbers are with the slab held still, so by the reduced mass the stretch of a bond to one of its atoms is too low, by up to about half where that atom is much the lighter. The layer is held still too, so the stretch of a heavy atom's bond to one of its light atoms can be several times too low. The layer's copies are spectators, and whatever the equation names is added to them. Every structure has that same count, which stay whole on the slab but are arranged anew, and its energy is taken against the layer alone, as its own search arranged it, which needn't be the lowest way. What is added can squeeze the spectators into the rest of a small cell, which can cost more than on a wide face at this coverage. Only a metal atom that is added, bare or in a complex, may bond to spectators, and not if one of its ligands is their like. Any other bond to one counts as another species, and so as another step. Whether such a layer would form, or last at a process's temperature, isn't tested here. Each reactant and product is at its lowest found, in a cell of its own with the whole layer. But Ru(hfac)2(CO)2* was sought by landing the free molecule, so a lower form may lie behind a barrier. A path may pass through such a form, and the values still count from the given one.", "the_layer_alone_in_rev-vdW-DF2": {"copies_by_their_bonds": {"C to 1 Ru (×2); C to 2 Ru; O to 2 Ru (×2)": 1}}, "search": "The learned potential PET-MAD began 18 scans and 40 guesses with the bonds half made, tried tops in 96 further arrangements of the spectators, and refined the lowest. A further search put DFT's top on the clean face among the spectators. DFT tried only the lowest few paths, and a lower one may exist. Moves between sites, of the spectators too, are taken to be faster than the step.", "known_errors": ["Against 15 barriers of small molecules on Ru, Rh, Ir and NiAl, derived from measurements (three are those of functionals that match molecular beams, one of them RPBE), the mean absolute error was 0.41 eV (46% of the mean size) in rev-vdW-DF2, 0.50 (55%) in r²SCAN+rVV10, 0.35 (39%) in optB88-vdW and 0.16 (18%) in RPBE. On average rev-vdW-DF2 put the 7 from the gas 0.56 eV (77%) too low, the 5 splittings on the surface 0.29 eV (31%) too low and the 3 recombinations 0.28 eV (22%) too high. In rev-vdW-DF2, 29 differences between them of over 0.2 eV (0.87 on average) were 58% off, and 86% had the right sign. So rev-vdW-DF2 missed our pass mark (0.2 eV and 25%, with differences under 50% off and 85% right in sign). RPBE met it. Trends between faces are barely tested. No measured case had a halogen, a precursor or a large ligand, or was on Mo or a silicide.", "In all 26 whole reactions that were checked against tabulated enthalpies (of metal halides, carbonyls and RuO₄), all four methods put the way from the gaseous precursor to the film too far uphill, by a mean 1.6 to 1.9 eV a molecule (47% to 57% of the mean size). Their spread doesn't show this error, and how it's shared among the steps is unknown.", "That check is of clean faces. Among spectators only two values were checked, water's binding among O on Ru and CO's barrier to burning among O on Rh (with 0.44 of a layer, against the measured 0.5), and the mean absolute error was 0.18 eV (20% of the mean size) in rev-vdW-DF2, 0.33 (37%) in r²SCAN+rVV10, 0.18 (21%) in optB88-vdW and 0.27 (30%) in RPBE. These are too few for a pass.", "A lower arrangement may exist. A fragment that is no step's reactant has seldom had such a start.", "Of 161 random states and tops on covered faces, a search twice as long from another seed found one lower by over 0.1 eV for 29 (18%), by 1.12 eV at most, and only a higher one for 25. It found one for 1 of the 2 that had none.", "In 14 random cases with no spin in the narrower cells, VASP's r²SCAN+rVV10 gave the saddles' heights over their two ends within 0.008 eV of this program's on average (1.0% of their mean size), and 0.04 eV at worst."], "outcome": "The top is a saddle that was converged on DFT's forces, with a negative curvature along its mode. DFT relaxations from its two sides gave the structures before and after it. Those could stop at 0.05 eV/Å, so either may be a shelf and no true minimum.", "top_above_the_reactants_eV": {"covered": {"rev-vdW-DF2": 0.88, "r²SCAN+rVV10": 0.9, "optB88-vdW": 0.95, "RPBE": 1.06, "range": "0.18 eV, 19% of their mean size (0.07 eV without RPBE)"}, "clean": {"rev-vdW-DF2": 1.19, "r²SCAN+rVV10": 1.27, "optB88-vdW": 1.27, "RPBE": 1.25}}, "top_above_the_free_molecule_eV": {"covered": {"rev-vdW-DF2": -2.39, "r²SCAN+rVV10": -3.55, "optB88-vdW": -2.6, "RPBE": 2.69, "range": "6.24 eV, 222% of their mean size (1.16 eV without RPBE)", "signs": "differ, but only by RPBE's"}, "clean": {"rev-vdW-DF2": -2.16, "r²SCAN+rVV10": -3.19, "optB88-vdW": -2.21, "RPBE": 2.28}}, "rise_of_the_top_from_the_clean_face_eV": {"rev-vdW-DF2": -0.23, "r²SCAN+rVV10": -0.36, "optB88-vdW": -0.39, "RPBE": 0.41, "range": "0.80 eV, 230% of their mean size (0.16 eV without RPBE)", "signs": "differ, but only by RPBE's"}, "rates": {"about": "By transition-state theory, at kT/h over the highest in free energy of the top and the two sides, with no tunnelling, diffusion or count of equivalent paths. Where two fragments meet, a constant is per site, and is to be multiplied by both coverages. The adsorbate's atoms vibrate harmonically on a rigid slab, with imaginary modes and those under 50 cm⁻¹ raised to that, which understates the entropy of what is loosely bound. They leave out the layer's own vibrations and the entropy of its arrangements. The products apart have no energy here, so no rise to them is counted.", "°C": [200, 300, 400], "forward": {"rev-vdW-DF2_zero_point_change_to_the_top_eV": -0.18, "rev-vdW-DF2_prefactor_over_the_top_at_300_°C_per_s": "9.3e+12", "log10_rate_constant_per_s": {"rev-vdW-DF2": [5.4, 6.8, 7.8], "r²SCAN+rVV10": [5.1, 6.6, 7.6], "optB88-vdW": [4.6, 6.2, 7.3], "RPBE": [3.5, 5.2, 6.5], "range": [1.9, 1.6, 1.3], "range_without_RPBE": [0.8, 0.6, 0.5]}}, "from_the_gas": {"about": "Of an ideal gas that is trapped at every collision, and then either leaves or takes this step, on 15 sites a nm². It assumes a free way to where the path begins, which may be a ready hole in the layer, so the real chance may be orders of magnitude lower.", "collisions_per_site_and_s_at_10_Pa": [3400.0, 3100.0, 2800.0], "log10_chance_per_collision_if_the_way_in_is_free": {"rev-vdW-DF2": [0.0, 0.0, 0.0], "r²SCAN+rVV10": [0.0, 0.0, 0.0], "optB88-vdW": [0.0, 0.0, 0.0], "RPBE": [-35.0, -30.3, -27.0], "range": [35.0, 30.3, 27.0], "range_without_RPBE": [0.0, 0.0, 0.0]}}}, "in_rev-vdW-DF2": {"apart": {"Ru(hfac)2(CO)2*": "O to 1 Ru (×3); C to 1 Ru (×5)"}, "along_the_path": {"before": {"eV_against_the_top_on_the_structures_mesh": -0.88, "parting_C22–H23_Å": 1.11, "bonded": "O to 1 Ru (×3); C to 1 Ru (×5)"}, "top": {"eV_against_the_top_on_the_structures_mesh": 0.0, "parting_C22–H23_Å": 1.71, "bonded": "O to 1 Ru (×3); C to 1 Ru (×4); C to 2 Ru; H to 1 Ru"}, "after": {"eV_against_the_top_on_the_structures_mesh": -0.71, "parting_C22–H23_Å": 3.17, "bonded": "O to 1 Ru (×3); C to 1 Ru (×4); C to 2 Ru; H to 3 Ru"}}, "at_the_top": {"bonds_to_the_slab_Å": {"O6–Ru(s)": [2.23], "C7–Ru(s)": [2.19], "C8–Ru(s)": [2.33], "C10–Ru(s)": [2.21], "O11–Ru(s)": [2.08], "C22–Ru(s)": [2.18, 2.31], "H23–Ru(s)": [1.67], "C24–Ru(s)": [2.1], "O25–Ru(s)": [2.04]}, "own_bonds_Å": {"Ru1–C2": 1.86, "C2–O3": 1.15, "Ru1–C4": 1.87, "C4–O5": 1.15, "Ru1–O6": 2.15, "O6–C7": 1.4, "C7–C8": 1.45, "C8–C10": 1.47, "Ru1–O11": 2.12, "C10–O11": 1.41, "C10–C12": 1.54, "C12–F13": 1.36, "C12–F14": 1.37, "C12–F15": 1.35, "C7–C16": 1.52, "C16–F17": 1.35, "C16–F18": 1.39, "C16–F19": 1.35, "Ru1–O20": 2.1, "O20–C21": 1.27, "C21–C22": 1.44, "C22–C24": 1.52, "Ru1–O25": 2.18, "C24–O25": 1.43, "C24–C26": 1.53, "C26–F27": 1.36, "C26–F28": 1.36, "C26–F29": 1.36, "C21–C30": 1.54, "C30–F31": 1.39, "C30–F32": 1.35, "C30–F33": 1.33}, "bader_charge_e": -1.89, "bader_charges_e": {"Ru1": 1.29, "C2": 0.98, "O3": -1.07, "C4": 1.02, "O5": -1.07, "O6": -0.99, "C7": 0.43, "C8": -0.12, "C10": 0.38, "O11": -1.03, "C12": 1.73, "F13": -0.62, "F14": -0.64, "F15": -0.64, "C16": 1.7, "F17": -0.63, "F18": -0.62, "F19": -0.61, "O20": -1.03, "C21": 0.81, "C22": -0.26, "C24": 0.36, "O25": -1.0, "C26": 1.71, "F27": -0.62, "F28": -0.64, "F29": -0.64, "C30": 1.74, "F31": -0.63, "F32": -0.62, "F33": -0.61}, "work_function_eV": {"the_layer_alone": 5.46, "with_it": 5.64}, "wavenumbers_cm-1": "929i 35 48 54 55 59 62 67 73 84 88 90 94 100 103 106 119 122 125 140 150 163 182 193 202 219 227 232 245 248 260 276 295 305 338 361 370 374 403 418 429 443 449 455 463 468 477 495 500 503 511 516 522 534 537 549 556 566 567 592 603 619 622 651 679 683 687 728 738 756 773 783 849 865 922 934 948 974 991 1006 1042 1046 1075 1082 1097 1112 1141 1151 1158 1181 1193 1203 1271 1367 1410 1788 1994 2056 3065", "to_the_nearest_spectators_Å": ["F15–F(l) 2.52"], "structure_Å": "Ru1 0.00 0.00 3.08; C2 0.92 0.66 4.55; O3 1.39 0.93 5.57; C4 -0.16 -1.56 4.11; O5 -0.22 -2.49 4.77; O6 1.83 -0.48 2.05; C7 2.82 0.50 2.06; C8 2.60 1.94 2.08; H9 3.39 2.54 2.54; C10 1.29 2.59 1.93; O11 0.23 1.68 1.80; C12 0.88 3.69 2.92; F13 0.98 3.30 4.22; F14 -0.43 4.02 2.72; F15 1.59 4.83 2.81; C16 4.02 0.02 2.87; F17 5.04 0.91 2.90; F18 4.54 -1.15 2.36; F19 3.68 -0.26 4.14; O20 -1.76 1.02 3.58; C21 -2.75 1.32 2.84; C22 -3.22 0.57 1.70; H23 -4.92 0.65 1.71; C24 -2.81 -0.89 1.78; O25 -1.40 -1.08 1.80; C26 -3.46 -1.72 2.89; F27 -3.06 -1.35 4.14; F28 -4.81 -1.60 2.88; F29 -3.15 -3.04 2.77; C30 -3.49 2.57 3.33; F31 -3.35 3.60 2.41; F32 -4.81 2.36 3.48; F33 -3.00 3.03 4.48; Ru(s) 1.87 -1.17 -0.07; Ru(s) 3.26 1.11 0.00; Ru(s) 1.82 3.42 -0.05; Ru(s) 0.46 1.15 -0.20; Ru(s) -4.81 1.04 0.09; Ru(s) -2.22 1.17 -0.14; Ru(s) -3.51 -1.27 -0.17; Ru(s) -0.87 -1.22 -0.16; F(l) 4.10 5.07 2.83"}}, "notes": ["In RPBE the reactant lies above the free molecule at this structure, so barriers and rates from that state mean little there."], "doubts": ["The barrier to getting through the layer from the gas has no estimate here, and may be what limits this step.", "Some of these results are doubtful; see the notes after them."], "notes_on_the_results": {"doubts": ["In rev-vdW-DF2 1 of 6 starts of Ru(hfac)2(CO)2* didn't stay as they were. The lowest of those became Ru(hfac)2(CO)* + CO*, 0.05 eV above the given state, which may be short-lived."]}, "run_times": ["a search for a fragment's layers with the learned potential PET-MAD (212 atoms): 6,185 s on 16 vCPUs (AMD EPYC).", "anneals by molecular dynamics, and relaxations with a learned potential, and not DFT (114 atoms): 73 s on one shared H100.", "relaxations with a learned potential, and not DFT (114 atoms): 2 s on one shared H100.", "rev-vdW-DF2 relaxation of a slab in our DFT code, 5 runs (114 atoms): 189 to 342 s each on 16 vCPUs (AMD EPYC, Intel Xeon).", "a run of our DFT code that needed more memory, 2 runs (114 to 147 atoms): 479 to 1,175 s each on 16 vCPUs (AMD EPYC, Intel Xeon).", "rev-vdW-DF2 single point on a slab in our DFT code, with a search for lower electronic states, 2 runs (114 to 147 atoms): 427 to 636 s each on 32 vCPUs (AMD EPYC).", "a search for a fragment's poses with the learned potential PET-MAD (133 atoms): 2,227 s on 16 vCPUs (AMD EPYC).", "a search for a step's saddles with the learned potential PET-MAD, 3 runs (133 to 147 atoms): 656 to 2,424 s each on 16 vCPUs (AMD EPYC, Intel Xeon).", "a search for a fragment's poses among spectators with the learned potential PET-MAD (147 atoms): 2,079 s on 16 vCPUs (AMD EPYC).", "rev-vdW-DF2 search for a saddle and its ends in our DFT code, with the learned potential PET-MAD choosing the steps, 3 runs (147 atoms): 1,224 to 2,333 s each on 16 vCPUs (AMD EPYC, Intel Xeon).", "r²SCAN+rVV10 single point on a slab in our DFT code, with a search for lower electronic states, 2 runs (114 to 147 atoms): 446 to 545 s each on 16 vCPUs (AMD EPYC).", "optB88-vdW single point on a slab in our DFT code, with a search for lower electronic states, 2 runs (114 to 147 atoms): 130 to 230 s each on 16 vCPUs (AMD EPYC, Intel Xeon).", "RPBE single point on a slab in our DFT code, with a search for lower electronic states, 2 runs (114 to 147 atoms): 150 to 388 s each on 16 vCPUs (Intel Xeon).", "rev-vdW-DF2 single point on a slab in our DFT code, with a search for lower electronic states (114 atoms): 128 s on 16 vCPUs (Intel Xeon).", "rev-vdW-DF2 force constants of an adsorbate by finite differences in our DFT code, 6 runs (147 atoms): 1,487 to 4,227 s each on 16 vCPUs (AMD EPYC, Intel Xeon)."]}